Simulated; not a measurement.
{"formula": "ZnIn2CrF6", "space_group": "I4/mmm", "property": "electronic permittivity and Born charges", "method": {"name": "HSE06 perturbation theory, with the ions held, on the structure from r²SCAN+U (U = 1 eV on Cr), in its magnetic order", "program": "dft", "known_error": "In our tests of HSE06 on 15 magnetic insulators, beside four in which it gave no value or didn't finish, the electronic permittivity was typically 6% from the measured one, and no crystal's mean error was much over 10%, except in two compounds of Eu, whose values were 20 and 51% too high."}, "notes": ["The indices and the reflectance, at normal incidence, hold well below the gap and above the vibrations, and the polarisability is by Clausius and Mossotti's relation. A single permittivity is a mean over directions, and the single index and the reflectance follow from the mean electronic permittivity. The principal indices are listed lowest first, and the birefringence is their spread.", "Tensors have x along a and y in the plane of a and b, and a Born tensor is that of the atom at its site's listed position, with a row for each direction of the field. An element's sites are numbered in the structure's order.", "The remaining notes are on the crystal's structure and ground state.", "In our tests on five chlorides and bromides, the gap in r²SCAN with a U was up to 1.5 eV too narrow. We have tested no fluoride, whose gap may be several eV too narrow.", "r²SCAN+U can choose the wrong magnetic order, or give one to a crystal that really has none."], "caution": "Some of these results are doubtful; see the notes after them.", "structure": {"cell": {"a": 5.75, "c": 8.913}, "sites": [["Zn", "2a", 0, 0, 0], ["In", "4d", 0, 0.5, 0.25], ["Cr", "2b", 0, 0, 0.5], ["F", "4e", 0, 0, 0.222], ["F", "8h", 0.2554, 0.2554, 0]], "relaxed_in": "r²SCAN+U (U = 1 eV on Cr)", "starting_structure": "a calculated one from the Alexandria database"}, "values": {"electronic_permittivity": 3.51, "refractive_index": 1.87, "principal_refractive_indices": [1.85, 1.884, 1.884], "birefringence": 0.033, "reflectance_below_the_gap": 0.092, "electronic_polarisability_Å3_per_formula_unit": 16.0, "electronic_permittivity_tensor": [[3.55, 0, 0], [0, 3.55, 0], [0, 0, 3.42]], "born_charges_e": [{"site": "Zn", "mean": 2.53, "tensor": [[2.5, 0, 0], [0, 2.5, 0], [0, 0, 2.6]]}, {"site": "In", "mean": 2.02, "tensor": [[2.08, 0, 0], [0, 2.08, 0], [0, 0, 1.91]]}, {"site": "Cr", "mean": 2.36, "tensor": [[2.52, 0, 0], [0, 2.52, 0], [0, 0, 2.03]]}, {"site": "F1", "mean": -1.58, "tensor": [[-1.66, 0, 0], [0, -1.66, 0], [0, 0, -1.43]]}, {"site": "F2", "mean": -1.44, "tensor": [[-1.47, -0.2, 0], [-0.2, -1.47, 0], [0, 0, -1.4]]}]}, "ground_state": {"method": "r²SCAN+U", "program": "dft", "energy_above_hull_meV_per_atom": 99, "magnetic_order": "ferromagnetic", "kind_of_order_is_decided_in_this_method": false}, "notes_on_the_results": {"notes": ["Where the gap without exact exchange is narrow or closed, as it is here, HSE06's electronic permittivity can be far off.", "The structure's stability wasn't tested in HSE06. In r²SCAN+U a vibration at Γ is imaginary, at 42i cm⁻¹.", "The remaining notes are on the crystal's structure and ground state.", "The magnetic order is undecided, since the lowest states are too close to rank with confidence.", "The gap depends on the order: in r²SCAN+U and on the same k-points, another state, with opposed spins and no net moment, has a gap that is 0.15 eV wider."]}, "run_times": {"this_property": ["HSE06 single point (10 atoms, 3×3×3 k-mesh, spin-polarised): 25 s on 16 vCPUs (AMD EPYC).", "HSE06 DFPT permittivity and Born charges with their ground state (10 atoms, 3×3×3 k-mesh, further k-points of its own for the field's response, spin-polarised): 3.6 min on 16 vCPUs (AMD EPYC).", "Together these used 64 vCPU-minutes."]}}